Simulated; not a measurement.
{"formula": "AcMn3Ga4O12", "space_group": "Im-3", "property": "altermagnetism and spin splitting", "method": {"name": "r²SCAN+U (U = 1.7 eV on Mn)", "program": "dft", "known_error": "Its classing of a given order agreed with a second analysis for all 137 antiferromagnets in our tests, so it is as sure as the calculated order and structure."}, "notes": ["In the calculated order, spins are opposed in all of the Mn–Mn pairs at 3.73 Å and in none at 5.27 Å. The real crystal's pattern can be another.", "The values leave out spin–orbit coupling.", "The remaining notes are on the crystal's structure and ground state.", "In our tests on oxides, the gap in r²SCAN with a U missed measured ones by 0.5 eV on average, and was about as often too wide as too narrow.", "r²SCAN+U can choose the wrong magnetic order, or give one to a crystal that really has none."], "values": {"is_altermagnet": false, "largest_spin_moment_within_a_sphere_μB": 3.38}, "structure": {"cell": {"a": 7.456}, "sites": [["Mn", "6b", 0, 0.5, 0.5], ["Ga", "8c", 0.25, 0.25, 0.25], ["Ac", "2a", 0, 0, 0], ["O", "24g", 0, 0.1781, 0.3119]], "relaxed_in": "r²SCAN+U (U = 1.7 eV on Mn)", "starting_structure": "a calculated one from the Alexandria database"}, "ground_state": {"method": "r²SCAN+U", "program": "dft", "energy_above_hull_meV_per_atom": 23, "magnetic_order": "antiferromagnetic"}, "notes_on_the_results": {"notes": ["It isn't an altermagnet, since a translation takes one spin's atoms to the other's, which makes the two spins' bands the same at every k-point. None of the orders that were searched is one."]}}